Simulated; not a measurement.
{"formula": "BaSrMgSb2", "space_group": "Cmc2_1", "property": "large polarons", "method": {"name": "r²SCAN+rVV10, by Fröhlich's model and Feynman's solution of it, from the band masses, the Born charges and the vibrations at Γ, with the response to a field in r²SCAN", "program": "dft", "known_error": "In our tests on six simple semiconductors and halides, the electrons' coupling lay within 20% of the value that follows from measurements in five (listed by Devreese, arXiv:cond-mat/0004497) and was half of it in CuCl (whose measured phonon we took from memory), and holes, edges of d or f bands and compounds of Pb, Bi or Po weren't tested."}, "notes": ["Spin–orbit coupling is left out. Where an edge is made of the levels of Sb, other than s levels, it can change that carrier's mass severalfold, and the other values change with the mass.", "Masses are in electron masses, at the polar phonons' energy from each band edge, and α is the Fröhlich coupling. The model leaves out short-range forces, which can trap a carrier whatever its α.", "Here k is in the reciprocal vectors of the cell that is given.", "The remaining notes are on the crystal's structure and ground state.", "Without spin–orbit coupling, a narrow gap in r²SCAN+rVV10 of a compound of Sb, Te, Hg or Tl can be too wide as well as too narrow.", "With spin–orbit coupling a gap in r²SCAN+rVV10 is usually too narrow, so it needn't be nearer the real one than the gap without."], "caution": "Some of these results are doubtful; see the notes after them.", "values": {"electron_frohlich_coupling": 0.843, "electron_polaron_binding_meV": 16, "electron_polaron_mass_m_e": 0.36, "hole_frohlich_coupling": 0.948, "hole_polaron_binding_meV": 18, "hole_polaron_mass_m_e": 0.48, "mean_longitudinal_polar_phonon_meV": 18}, "structure": {"cell": {"a": 4.859, "b": 18.619, "c": 7.819}, "sites": [["Ba", "4a", 0, 0.2013, 0], ["Sr", "4a", 0, 0.0248, 0.3027], ["Mg", "4a", 0, 0.4072, 0.1441], ["Sb", "4a", 0, 0.1652, 0.5544], ["Sb", "4a", 0, 0.4401, 0.5157]], "relaxed_in": "r²SCAN+rVV10", "starting_structure": "a calculated one, made by putting other elements into a structure from the Materials Project or the Crystallography Open Database and relaxing it with the learned potential PET-OMat"}, "ground_state": {"method": "r²SCAN+rVV10", "program": "dft", "energy_above_hull_meV_per_atom": 0, "magnetic_order": "none"}, "notes_on_the_results": {"notes": ["ε∞ is 8.68 and ε₀ is 15.3, and 1/ε∞ − 1/ε₀, as a mean over directions, is 0.0501. The longitudinal polar modes that screen most lie between 12 and 31 meV.", "Electrons, at the zone-boundary point k = (0, 1, 0): the conductivity mass is 0.30, and α uses ⟨√m⟩² = 0.36. Summed over the polar modes, α is 0.84, and with a mean phonon of 18 meV the length √(ħ/2mω) is 24.1 Å. The polaron is bound by 15.6 meV, and its mass is 0.36. With the band's anisotropy, the coupling is taken to add to the polaron's mass as α = 1.01 would in a round band. By direction and band, the masses run from about 0.14 to 0.74 or more, so one mass stands for them only roughly.", "Holes, at Γ: the conductivity mass is 0.37, and α uses ⟨√m⟩² = 0.49. Summed over the polar modes, α is 0.95, and with a mean phonon of 19 meV the length √(ħ/2mω) is 20.4 Å. The polaron is bound by 18.0 meV, and its mass is 0.48. With the band's anisotropy, the coupling is taken to add to the polaron's mass as α = 1.34 would in a round band. By direction and band, the masses run from about 0.15 to 1.2 or more, so one mass stands for them only roughly.", "With so narrow a calculated gap, ε∞ and a light band's mass can be far off, and the polarons' values with them."]}, "run_times": {"this_property": ["r²SCAN+rVV10 finite-difference Γ-point phonons with their ground state (10 atoms, 80 k-points): 1.7 min on 16 vCPUs (AMD EPYC).", "r²SCAN DFPT permittivity and Born charges with their ground state (10 atoms, 80 k-points, further k-points of its own for the field's response): 88 s on 16 vCPUs (AMD EPYC).", "r²SCAN+rVV10 single point with band energies, 2 runs (10 atoms, 80 k-points, bands at 56 k-points): 15 s each on 16 vCPUs (AMD EPYC).", "Together these used 59 vCPU-minutes."]}}